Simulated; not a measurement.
{"formula": "CaIrAl", "space_group": "Pbcm", "property": "Bader charges", "method": {"name": "r²SCAN, with Bader's analysis of the density", "program": "our DFT code", "known_error": "In our tests on over 100 crystals, our DFT code's and VASP's mean charges of an element differed by 0.01 e in the median, and by about 0.3 e at most, in perchlorates, where our DFT code's match a calculation with all the electrons."}, "notes": ["A Bader charge is not an oxidation state: in a salt it's usually smaller, and in an alloy it also counts how the atoms share the space.", "Our own script averages the atoms' charges, and gives any maximum of the density on a bond between two like atoms of a non-metal or metalloid to those atoms.", "Electrons between the atoms, as in an electride, count as an atom's unless the density has a maximum there.", "The values leave out spin–orbit coupling."], "structure": {"cell": {"a": 5.732, "b": 7.484, "c": 5.653}, "sites": [["Ca", "4d", 0.131, 0.0995, 0.25], ["Ir", "4d", 0.3712, 0.4822, 0.25], ["Al", "4c", 0.5903, 0.25, 0]], "relaxed_in": "r²SCAN", "starting_structure": "a calculated one, made by putting other elements into a structure from the Materials Project or the Crystallography Open Database and relaxing it with the learned potential PET-OMat"}, "values": {"mean_charges_e": {"Ca": 1.35, "Ir": -3.04, "Al": 1.69}, "mean_basin_volumes_Å3": {"Ca": 14.4, "Ir": 36.8, "Al": 9.5}}, "ground_state": {"method": "r²SCAN", "program": "our DFT code", "energy_above_hull_meV_per_atom": 35, "magnetic_order": "none"}, "notes_on_the_results": {"notes": ["The remaining notes are on the crystal's structure and ground state.", "The crystal lies 35 meV per atom above another structure of this formula, one from our own calculations in space group P4/nmm."]}, "run_times": {"this_property": ["Our DFT code, r²SCAN single point with Bader charges (12 atoms, 360 k-points): 44 s on 4 vCPUs (AMD EPYC)."]}}